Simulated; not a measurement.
{"formula": "CaWO4", "space_group": "I4_1/a", "property": "point defect", "of": {"defect": "interstitial O"}, "method": {"name": "r²SCAN supercell at one k-point, searched from several starting structures in PBEsol, corrected for its size, and set against HSE06's band edges", "program": "VASP 6.6.1, with our DFT code for the band edges and the permittivity, and pydefect 0.10.1 for the correction", "known_error": "This sort of defect wasn't checked systematically, but donors' levels deeper than 0.1 eV were 0.4 eV from measured ones on average, and anion vacancies' 0.6 eV, and localised holes were up to 0.8 eV too deep; formation energies were 0.5 eV off for Schottky and Frenkel pairs, nearly all in halides, and a like calculation of neutral oxygen vacancies was 0.8 eV off."}, "notes": ["Charges from +2 to −2 were calculated, in a supercell of 60 atoms whose images lie 10.0 Å apart. There, at one mean-value k-point, away from Γ, VASP relaxed 17 defect structures with PBEsol, and then, with r²SCAN, the best at each charge that the defect held. A relaxation stops, often at its first step in the second functional, once it is predicted to gain under 4 meV more in the first or 8 meV in the second, and that gain is counted. One that runs out of steps may have up to 50 meV left. The size correction (after Kumagai and Oba) uses a static permittivity of 9.3 to 10.9 by axis.", "The remaining notes are on the crystal's structure and ground state.", "In a wide-gap oxide of Ti, V, Nb, Ta, Mo or W, the gap in r²SCAN is typically 0 to 15% below the measured edge of absorption, by our tests."], "caution": "Some of these results are doubtful; see the notes after them.", "values": {"host_band_gap_eV": 5.69, "stable_charges": [1, 0, -1, -2], "further_charges_may_be_stable": true, "transition_levels": [{"charges": "+1/0", "above_valence_band_eV": 1.12, "below_conduction_band_eV": 4.56}, {"charges": "0/-1", "above_valence_band_eV": null, "below_conduction_band_eV": null}, {"charges": "-1/-2", "above_valence_band_eV": 3.2, "below_conduction_band_eV": 2.49, "kind": "hole localised at the defect"}], "formation_energy_with_fermi_level_at_valence_band_top_eV": {"+1": 1.62, "0": 2.74, "-1": 5.48, "-2": 8.67}, "formation_energy_with_fermi_level_in_mid_gap_eV": 2.63, "growth_for_these_energies": {"favours_the_defect": "most", "chemical_potentials_from_elements_at_0_K_eV": {"O": -1.1}, "in_equilibrium_with": ["O₂ gas at 1000 K and 1 bar"]}, "opposite_growth": {"chemical_potentials_from_elements_at_0_K_eV": {"O": -3.53}, "in_equilibrium_with": ["elemental W", "solid Ca₃WO₆ from the Materials Project"], "adds_to_formation_energy_eV": 2.43}, "unpaired_electrons": {"+1": 1, "0": 0, "-1": 1, "-2": 0}, "capture_of_a_carrier": {"charge_before": -1, "captures": "electron", "zero_phonon_line_eV": 2.49, "relaxation_energy_eV": 1.48, "mean_phonon_energy_meV": 59, "huang_rhys_factor": 25.1, "classical_barrier_to_nonradiative_capture_eV": 0.17, "emission_peak_if_radiative_eV": 1.01, "emission_width_at_300_K_eV": 0.77}}, "structure": {"origin_choice": 2, "cell": {"a": 5.243, "c": 11.342}, "sites": [["Ca", "4a", 0, 0.25, 0.125], ["W", "4b", 0, 0.25, 0.625], ["O", "16f", 0.1533, 0.0086, 0.711]], "relaxed_in": "r²SCAN", "starting_structure": "a measured one from the Crystallography Open Database"}, "ground_state": {"method": "r²SCAN", "program": "our DFT code", "energy_above_hull_meV_per_atom": 0, "magnetic_order": "none"}, "notes_on_the_results": {"notes": ["Aligned by the mean electrostatic potential, HSE06's valence-band top lies 0.70 eV below r²SCAN's, and its conduction-band bottom 0.45 eV above r²SCAN's, whose gap is 4.53 eV with the supercell's settings. These values leave out spin–orbit coupling, which narrows the ground state's gap by 0.04 eV. Unless it is said below, a deep level stays put while those edges move, so its depth changes by that edge's shift.", "The level (0/−1) isn't settled, since if the localised hole comes out too deep, it comes out too near the valence band. The crossing (0/−2) doesn't depend on that, and lies 2.97 eV above the valence-band top. At the level (−1/−2) the hole is localised on a pair of O that were 2.39 Å apart. Its energy is taken from the orbital that it empties, in the distorted cell with that orbital filled, since r²SCAN would spread it out, and moves with the valence-band top from r²SCAN to HSE06.", "At a charge of −2, it has 2 W at 1.97 to 2.08 Å, 1 O at 2.39 Å and 1 Ca at 2.41 Å. At a charge of 0, it has 1 O at 1.51 Å. At a charge of +1, with one unpaired electron and 72% of the atoms' spin on two O, it has 1 O at 1.36 Å. At a charge of +2, it has 1 O at 1.35 Å. At a charge of −1 the defect has the localised hole. It is shared by two O, which close from 2.39 to 2.09 Å and hold 41% of its orbital each.", "From its element at 0 K, whatever else that would form, it costs 1.10 eV less.", "At a charge of −1 the defect can capture an electron from the conduction-band bottom, which frees 2.49 eV. The atoms then move, by 4.7 amu^½ Å in mass-weighted distance, and give 1.48 eV to phonons, so the emission peaks at 1.01 eV. Of that relaxation, 0.35 eV is the correction for the cell's size, mostly for the ions' polarisation beyond it. The motion and its forces are only those within the cell. By the forces that set off that motion, the phonons' mean energy is 59 meV, and so the Huang–Rhys factor is 25. That makes the band 0.70 eV wide at half its height in the cold, and 0.77 eV at 300 K. The two states' parabolas cross 0.17 eV up, which is the classical barrier to capture without light. Any error in HSE06's gap passes into these energies. Stiff modes rule the phonons' mean energy, so the Huang–Rhys factor is a lower bound. The electron is taken from its band's edge, though by this method it first traps itself in this crystal, by 0.82 eV, which would lower the zero-phonon line by as much. In our tests in GaN, this method's emission peaks were 0.15 to 0.9 eV too low.", "At a charge of +2, but for the move of the valence-band top to HSE06's, holes are bound hardly more deeply than in the perfect crystal, if at all, and may lie on the host. So that charge isn't counted. By this method a hole also traps itself in the perfect crystal, by 0.45 eV, so no more than the rest of its depth binds it to the defect. Whether a charge more positive than +1 is stable isn't known, since that turns on an energy that this method can't give.", "These numbers aren't settled, and are only for information. With the Fermi level at the valence-band top, the formation energy came out at 1.44 eV at a charge of +2. Counted from the valence-band top, the runs put the level (+2/+1) at 0.18 eV and the level (0/−1) at 2.74 eV.", "O₂ is taken as no richer than at 1000 K and 1 bar, and all else is at 0 K. With the Fermi level less than 1.35 eV below the conduction-band bottom its energy is below zero, so it would form until it had pushed the Fermi level back.", "The charge −1 is stable by only 0.23 eV, which is within this method's error, so it may not be stable at all. Each charge's spin was chosen in PBEsol, at a k-point that splits degenerate levels, so a higher one may be the true one. Only its likeliest places were calculated, so a lower one may have been missed. Only the nearest neighbours are listed, so longer bonds may be left out. In such a compound of W, HSE06's gap may be too wide as well as too narrow, and the levels' depths err with it. The edges' error also passes into the formation energies of charged states, and of those with a shallow or localised carrier.", "The remaining notes are on the crystal's structure and ground state.", "An estimate puts this formula's other structure higher. It rests on a stored DFT result in our DFT code's r²SCAN+rVV10, shifted by a fit to the scale of our DFT code's r²SCAN. Only the shift depends on a structure that a learned potential relaxed."]}, "run_times": {"this_property": ["Our DFT code, r²SCAN single point (12 atoms, 75 k-points): 6 s on 4 vCPUs (AMD EPYC).", "Our DFT code, HSE06 single point with band energies (12 atoms, 32 k-points, bands at 1 k-point): 16 s on 16 vCPUs (AMD EPYC).", "Our DFT code, r²SCAN single point with band energies (12 atoms, 128 k-points, bands at 4 k-points): 9 s on 4 vCPUs (AMD EPYC).", "Our DFT code, r²SCAN DFPT Γ-point phonons, permittivity and Born charges with their ground state (12 atoms, 75 k-points, further k-points of its own for the field's response): 15 s on 16 vCPUs (AMD EPYC).", "pydefect, finite-size charge corrections, 25 runs: 2 to 4 s each on 4 vCPUs, summing to 60 s.", "Its runs, timed or not, include those on the perfect crystal, and any on an element, but not those behind its hull of competing phases."]}}